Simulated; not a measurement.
{"formula": "LiPaSe2", "space_group": "R-3m", "property": "a calculation that gave no result", "of": {"calculation": "the spins' linear response", "settings": {"transition": "Néel", "functional": "r2SCAN"}}, "method": {"name": "the spins' linear response, for the crystal as relaxed in r²SCAN", "program": "dft"}, "notes": ["The remaining notes are on the crystal's structure and ground state.", "Few compounds of Pa have been made, so a missing competing phase is likelier than usual.", "A partly filled 5f shell has several states in r²SCAN, and a calculation can end in one that is up to 0.1 eV per atom above the lowest, with another gap and another ranking of the magnetic orders.", "r²SCAN puts the filled 5f levels of protactinium too high and the empty ones too low, which can close a gap.", "r²SCAN can give a metal moments that are too large, or that the real one lacks, and can choose the wrong order."], "caution": "The crystal's structure or ground state is in some doubt; see the notes after the results.", "structure": {"cell": {"a": 3.949, "c": 20.556}, "sites": [["Li", "3a", 0, 0, 0], ["Pa", "3b", 0, 0, 0.5], ["Se", "6c", 0, 0, 0.2555]], "relaxed_in": "r²SCAN", "starting_structure": "a calculated one from the Alexandria database"}, "ground_state": {"method": "r²SCAN", "program": "dft", "energy_above_hull_meV_per_atom": 38, "magnetic_order": "antiferromagnetic", "kind_of_order_is_decided_in_this_method": false}, "notes_on_the_results": {"notes": ["The calculation in r²SCAN gave no ordering temperature. The response didn't end in the time that it was given, so there are no values.", "The remaining notes are on the crystal's structure and ground state.", "The ground state's moments on protactinium are the spins alone, without the orbital moments that spin–orbit coupling brings. The real moments on protactinium, and their order, may be quite different, or they may vanish.", "The magnetic order is undecided, since the lowest states are too close to rank with confidence.", "Spin–orbit coupling takes the ground state's density of states at the Fermi level from 0.47 to 0.68 per eV per atom. So large a change may come from a sharp peak, and is then unreliable."]}, "run_times": {"this_calculation": ["r²SCAN single point (16 atoms, 49 k-points, spin-polarised, light settings): 17 s on 4 vCPUs (Intel Xeon).", "r²SCAN single point with exchange couplings, unfinished (16 atoms, 361 k-points, spin-polarised): 5.0 h on 32 vCPUs (Intel Xeon).", "Together these used 160 vCPU-hours."]}}